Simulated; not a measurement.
{"formula": "CuTiPSe5", "space_group": "P-1", "property": "spin–orbit splittings at the band edges", "method": {"name": "r²SCAN with spin–orbit coupling", "program": "dft", "known_error": "In our tests on 11 semiconductors with no atom heavier than tellurium, r²SCAN's split-off energies were typically 5% under the measured ones (in Carrier and Wei, arXiv:cond-mat/0403409), while its gaps are usually too narrow, and its spin splittings have had only one test against measurement (Sakano et al., arXiv:1205.3005)."}, "notes": ["The bands, and so the gap, were made self-consistent with spin–orbit coupling, with no atom moved.", "The crystal has an inversion, which with time reversal keeps every level twofold, so no band's spins are split.", "Coordinates of k are in the reciprocal axes of the conventional cell.", "The remaining notes are on the crystal's structure and ground state.", "r²SCAN+rVV10 puts Cu's and Ag's filled d levels too high, so such a compound's gap is typically 0.6 to 1.1 eV too narrow, and can close."], "structure": {"cell": {"a": 7.29, "b": 7.202, "c": 15.276, "alpha": 78.32, "beta": 89.96, "gamma": 76.75}, "sites": [["Cu", "2i", 0.0355, 0.3471, 0.3714], ["Cu", "2i", 0.447, 0.732, 0.8628], ["Ti", "2i", 0.2256, 0.4997, 0.4998], ["Ti", "2i", 0.2727, 0.5028, 0.9999], ["P", "2i", 0.0649, 0.2148, 0.1554], ["P", "2i", 0.4636, 0.6578, 0.6478], ["Se", "2i", 0.0088, 0.4596, 0.8848], ["Se", "2i", 0.0616, 0.2289, 0.529], ["Se", "2i", 0.0925, 0.0806, 0.2943], ["Se", "2i", 0.1534, 0.8667, 0.9257], ["Se", "2i", 0.2516, 0.5549, 0.3283], ["Se", "2i", 0.275, 0.4438, 0.6717], ["Se", "2i", 0.3191, 0.1395, 0.0716], ["Se", "2i", 0.4122, 0.8996, 0.7113], ["Se", "2i", 0.4393, 0.7597, 0.4997], ["Se", "2i", 0.4754, 0.612, 0.1003]], "relaxed_in": "r²SCAN+rVV10", "starting_structure": "a guess, made by putting other elements into another crystal's structure, and relaxing or resizing it with learned potentials"}, "values": {"r²SCAN_gap_without_the_coupling_eV": 0.39, "r²SCAN_gap_with_the_coupling_eV": 0.39, "valence_top_at": "zone-boundary point k = (0, 0.5, 0.5)", "conduction_bottom_at": "Γ", "valence_spin_splitting_meV": 0, "valence_spin_splitting_coefficient_α_eV_Å": 0, "conduction_spin_splitting_meV": 0, "conduction_spin_splitting_coefficient_α_eV_Å": 0}, "ground_state": {"method": "r²SCAN+rVV10", "program": "dft", "energy_above_hull_meV_per_atom": 0, "magnetic_order": "none"}, "notes_on_the_results": {"notes": ["Without the coupling, neither edge is a threefold level that lies clear of the other bands, so no split-off energy is given."]}, "run_times": {"this_property": ["r²SCAN single point, 2 runs (32 atoms): 12 s (16 k-points) and 31 s (60 k-points) on 16 vCPUs (AMD EPYC).", "r²SCAN single point with band energies, 2 runs (32 atoms, 36 k-points): 33 s (bands at 29 k-points) and 87 s (bands at 134 k-points) on 16 vCPUs (AMD EPYC).", "r²SCAN+SOC single point with band energies (32 atoms, 24 k-points, with a search for the band edges over many further k-points): 82 s on 16 vCPUs (AMD EPYC).", "Together these used 65 vCPU-minutes."]}}